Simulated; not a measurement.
{"formula": "RhBi2", "space_group": "P2_1/c", "property": "pair of antisites", "of": {"defect": "Bi and Rh on each other's sites", "charge": 0}, "method": {"name": "r²SCAN supercell, relaxed in a fixed cell", "program": "dft", "known_error": "It wasn't checked against measurement; in our tests larger cells changed it by up to 0.52 eV, and may change it by more where the two atoms aren't neighbours or leave their sites."}, "notes": ["Two nearby atoms of unlike elements, from among Bi and Rh, were exchanged in a supercell of 48 atoms that repeats every 10.0 Å, and all atoms were relaxed in the fixed cell.", "An element's sites are numbered in the order in which the structure lists them.", "The values leave out spin–orbit coupling."], "values": {"energy_to_exchange_two_nearby_atoms_eV": 4.39}, "structure": {"cell": {"a": 6.95, "b": 6.859, "c": 7.005, "beta": 117.03}, "sites": [["Rh", "4e", 0.2289, -0.0009, 0.2148], ["Bi", "4e", 0.1532, 0.1419, 0.8294], ["Bi", "4e", 0.3532, 0.6406, 0.1284]], "relaxed_in": "r²SCAN", "starting_structure": "a measured one from the Crystallography Open Database"}, "ground_state": {"method": "r²SCAN", "program": "dft", "energy_above_hull_meV_per_atom": 0, "magnetic_order": "none"}, "notes_on_the_results": {"notes": ["The cheapest pair that stays exchanged is Bi2–Rh (4.58 Å), whose exchange takes 4.39 eV.", "The mean distance to the atoms that were nearest to each site goes from 2.85 to 2.70 Å with Rh on Bi2's site (3 Rh and 1 Bi, which end at 2.62 to 2.80 Å) and from 2.74 to 3.09 Å with Bi on Rh's site (6 Bi, which end at 3.02 to 3.19 Å). The distances that shorten by 0.4 Å or more, to under 3.6 Å, are 1 Bi–Rh from 3.07 to 2.62 Å and 2 Bi–Bi from 3.93 to 3.47 Å. One Bi atom moves by 0.8 Å.", "A learned potential (PET-OMat) gave DFT its first guesses, and found no other low minimum by pushing the atoms around this pair, leaving aside any in which it goes back. Also relaxed: Bi2–Rh (4.75 Å), 0.09 eV higher; Bi2–Rh (4.67 Å), 0.17 eV higher; Bi2–Rh (4.41 Å), 0.43 eV higher; Bi2–Rh (4.85 Å), 0.47 eV higher; Bi1–Rh (4.54 Å), 0.47 eV higher; Bi1–Rh (4.71 Å), 0.66 eV higher; Bi1–Rh (4.67 Å), 0.66 eV higher; Bi1–Rh (4.29 Å), 0.76 eV higher. Part of that comparison is only on the relaxation's coarser k-points. Bi1–Rh (2.71 Å), Bi2–Rh (2.79 Å), Bi1–Rh (2.69 Å) and Bi2–Rh (2.76 Å) don't count, since on relaxing one of the two atoms goes back to its own site. But the exchange of Bi1–Rh (2.71 Å) then leaves another defect, with an atom of Rh 2.8 Å from the nearest Rh site. That takes only about 2.0 eV, on the relaxation's k-points and with no further check, so the crystal may disorder more easily than its swap suggests.", "The remaining notes are on the crystal's structure and ground state.", "Spin–orbit coupling takes the ground state's density of states at the Fermi level from 0.17 to 0.11 per eV per atom."]}, "run_times": {"this_property": ["The learned potential PET-OMat, relaxations of a supercell with an antisite pair, 2 runs (48 atoms): 27 s (9 defect positions) and 35 s (4 defect positions) on 16 vCPUs.", "r²SCAN relaxation in a fixed cell, 14 runs (48 atoms, 18 k-points): from 59 s (5 steps) to 4.0 min (19 steps) on 16 vCPUs (AMD EPYC), summing to 29 min.", "r²SCAN single point, 27 runs: from 18 s (12 atoms, 588 k-points) to 3.7 min (48 atoms, 147 k-points) on 16 vCPUs, summing to 51 min.", "r²SCAN single point (12 atoms, 72 k-points): 13 s on 4 vCPUs (AMD EPYC).", "Together these used 22 vCPU-hours.", "Its runs, timed or not, include those on the perfect crystal."]}}